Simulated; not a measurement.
{"property": "how strain changes a hop's barrier", "host": "zinc-blende GaAs", "formula": "GaAs", "defect": "an interstitial vanadium", "symbol": "V_i", "method": "Plane-wave PAW DFT, in a supercell of 256 sites with one k-point away from Γ, Gaussian smearing of 0.01 eV and no symmetry, at 0 K and without vibrations, dispersion or spin–orbit coupling. The starts are the lowest form and the highest saddle of the lowest path for long-range travel that a search with elastic bands had found in r²SCAN, without strain and with an older build. r²SCAN relaxed the atoms to 0.005 eV/Å without strain, and to 0.01 at each strain of the series. The saddle, to twice those forces, came from a minimum-mode search that tested its curvature and order once but not its ends, and was mostly followed by relaxations across that mode and our own Newton steps along it. HSE06 and PBEsol each moved the atoms again, without strain. Each method has its own lattice and elastic constants, and its cutoff's middle is 450 eV in r²SCAN, 390 eV in HSE06 and 390 eV in PBEsol. Each relaxed cell was searched for lower electronic states, with an open shell's net spin held. A strained one starts from the unstrained structure and magnetic order, so another form may come lower under strain. Dipoles come from the stress less the perfect supercell's, averaged over the defect's own symmetry. Charged formation energies have Kumagai and Oba's correction, with r²SCAN's static permittivity and its slope in the strain. Their dipoles take the band edge's own slope, in place of the program's estimated offset. A barrier is a plain difference of energies.", "known_error": "This kind missed its check against measurements. The main methods missed five measured migration volumes, all small, by 93% of their mean size on average. Only one was in a host with a gap, germanium, where r²SCAN has the right sign but over twice the size. No saddle's anisotropy was checked. A migration volume can depend on the supercell's size, mostly in oxides and Ge. In r²SCAN a larger supercell changed 13 of 77 migration volumes by over 10% and 0.5 Å³, with a median of 19% among those. Ten of them were among the 32 in oxides, and two among the five in Ge.", "definitions": "Strain and stress are positive in tension. The conventional cell's a lies along x and its b in the plane of x and y, and tensors are listed as xx, yy, zz, yz, xz and xy. The elastic dipole is minus the formation energy's slope in the strain, with the atoms' chemical potentials fixed. The relaxation volume is that energy's slope in the pressure, where 1 Å³ is 6.24 meV/GPa. It's the crystal's change of volume at a fixed number of sites. An atom's listed neighbours are only its nearest, and may leave out bonds that are over about a tenth longer. A charged defect's values depend on where its electrons go, and have the Fermi level tied to the valence band's top unless they name the conduction band. Where a strain splits either edge, dipoles and slopes take its mean. The barrier is the saddle's energy over the lowest form's, which needn't lie beside it, and leaves out the defect's formation. The migration dipole is the saddle's less the mean over the lowest form's orientations, and a positive migration volume means that pressure raises the barrier. Under biaxial strain the crystal is a film on the named plane with a free face, and under uniaxial stress a bar along the named direction with free sides, both by linear elasticity. Slopes are for the printed orientation under each equivalent plane or direction. The series takes at each sign the one that lowers the energy most, as if the defect could turn, and does so for the form and the saddle separately, so it gives the easiest copy of this hop, which needn't be enough for long-range travel. The barrier's slopes hold only while a strain splits the lowest form's orientations by less than kT.", "notes": ["This charge needn't be the stable one at a given Fermi level."], "host_crystal": {"space_group": "F-43m", "a_b_c_Å": {"r²SCAN": [5.668, 5.668, 5.668], "HSE06": [5.684, 5.684, 5.684], "PBEsol": [5.659, 5.659, 5.659]}, "volume_per_atom_Å3": {"r²SCAN": 22.76, "HSE06": 22.95, "PBEsol": 22.66}, "bulk_modulus_GPa": {"r²SCAN": 72, "HSE06": 72, "PBEsol": 69}, "elastic_constants_in_r²SCAN_GPa": {"C11": 117, "C12": 50, "C44": 60}, "band_gap_eV": {"r²SCAN": 0.96, "HSE06": 1.28, "PBEsol": 0.43}, "gap_under_pressure_meV_per_GPa": {"r²SCAN": 110.7, "HSE06": 117.0, "PBEsol": 107.0}}, "lowest_form": {"charge": 2, "net_spin_μB": 3, "structure_in_r²SCAN": {"point_group_within_0.04_Å": "-43m", "in_words": "One V lies between the sites, with 4 Ga at 2.65 Å and 6 As at 2.82 Å. The largest moments, in μB, are 2.49 on V.", "nearest_atoms_Å": ["V 0.00 0.00 0.00", "Ga 1.53 -1.53 1.53", "Ga -1.53 1.53 1.53", "Ga -1.53 -1.53 -1.53", "Ga 1.53 1.53 -1.53", "As -2.82 0.00 0.00", "As 0.00 -2.82 0.00", "As 2.82 0.00 0.00", "As 0.00 2.82 0.00", "As 0.00 0.00 2.82", "As 0.00 0.00 -2.82"]}, "Bader_charges_and_volumes_in_r²SCAN": "V +1.08 e and 12.4 Å³; the perfect host's As -0.77 e and 28.9 Å³; the perfect host's Ga +0.77 e and 16.6 Å³", "elastic_dipole_eV": {"r²SCAN": [6.0, 6.0, 6.0, 0.0, 0.0, 0.0], "HSE06": [5.9, 5.9, 5.9, 0.0, 0.0, 0.0], "PBEsol": [4.9, 4.9, 4.9, 0.0, 0.0, 0.0]}, "relaxation_volume_Å3": {"r²SCAN": 13.4, "HSE06": 13.1, "PBEsol": 11.3}, "relaxation_volume_with_the_Fermi_level_at_the_conduction_band_Å3": {"r²SCAN": 48.8, "HSE06": 50.6, "PBEsol": 45.5}}, "saddle": {"charge": 2, "net_spin_μB": 3, "structure_in_r²SCAN": {"point_group_within_0.04_Å": "m", "in_words": "One V lies between the sites, with 3 As at 2.44 to 2.50 Å and 3 Ga at 2.56 to 2.62 Å. The largest moments, in μB, are 2.37 on V, 0.11 on As and 0.11 on As.", "nearest_atoms_Å": ["V 0.00 0.00 0.00", "As -0.71 -0.71 2.22", "As 2.27 -0.78 -0.69", "As -0.78 2.27 -0.69", "Ga 0.77 0.77 -2.32", "Ga 0.86 -2.36 0.75", "Ga -2.36 0.86 0.75"]}, "Bader_charges_and_volumes_in_r²SCAN": "V +1.06 e and 13.1 Å³", "elastic_dipole_eV": {"r²SCAN": [10.6, 10.6, 11.0, -0.7, -0.7, -1.8], "HSE06": [10.5, 10.5, 10.9, -0.9, -0.9, -1.9], "PBEsol": [9.7, 9.7, 9.7, 0.6, 0.6, 0.6]}, "relaxation_volume_Å3": {"r²SCAN": 23.7, "HSE06": 23.7, "PBEsol": 22.4}, "relaxation_volume_with_the_Fermi_level_at_the_conduction_band_Å3": {"r²SCAN": 59.2, "HSE06": 61.2, "PBEsol": 56.7}}, "hop": {"largest_moves_between_its_ends": "V by (1.4, 1.4, 1.4) Å", "barrier_eV": {"r²SCAN": 1.44, "HSE06": 1.46, "PBEsol": 1.25}, "migration_dipole_eV": {"r²SCAN": [4.6, 4.6, 5.0, -0.7, -0.7, -1.8], "HSE06": [4.6, 4.6, 5.0, -0.9, -0.9, -1.9], "PBEsol": [4.8, 4.8, 4.8, 0.6, 0.6, 0.6]}, "migration_volume_Å3": {"r²SCAN": 10.4, "HSE06": 10.6, "PBEsol": 11.2}, "slopes_of_the_barrier": {"meV_per_%_of_biaxial_strain": {"(0 0 1)": {"r²SCAN": -49, "HSE06": -49, "PBEsol": -53}, "(0 1 0), (1 0 0)": {"r²SCAN": -56, "HSE06": -57, "PBEsol": -53}}, "meV_per_%_of_strain_under_uniaxial_stress": {"[1 1 0]": {"r²SCAN": -5, "HSE06": -5, "PBEsol": -32}, "[1 -1 0]": {"r²SCAN": -42, "HSE06": -44, "PBEsol": -20}, "[1 0 -1], [0 1 -1]": {"r²SCAN": -35, "HSE06": -37, "PBEsol": -20}, "[0 1 1], [1 0 1]": {"r²SCAN": -21, "HSE06": -19, "PBEsol": -32}}}, "classical_rates_with_an_assumed_prefactor_of_1e13_per_s": {"at_400_°C": {"log10_of_hops_per_s": {"r²SCAN": 2.3, "HSE06": 2.1, "PBEsol": 3.6}, "factor_at_1_GPa_of_pressure": {"r²SCAN": 0.33, "HSE06": 0.32, "PBEsol": 0.3}, "range_of_the_methods_in_decades": 1.6}}}, "agreement_of_the_methods": "Each of the defect's volumes and slopes has 3 methods. Of the 11 that aren't close to zero, they agree on every sign, and their range is a median 10% of the largest size.", "series_in_r²SCAN": {"hydrostatic_pressure": {"volume_change_%": [-1.5, 0.0, 1.5], "pressure_GPa": [1.13, 0.0, -1.05], "lowest_form": {"mean_distance_from_V_to_its_4_nearest_Ga_Å": [2.644, 2.654, 2.664]}, "saddle": {"mean_distance_from_V_to_its_3_nearest_As_Å": [2.473, 2.481, 2.49]}, "barrier_eV": [1.507, 1.435, 1.366]}, "biaxial_strain_on_(0 0 1)_unless_another_is_named": {"strain_%": [-2.0, -1.0, 0.0, 1.0, 2.0], "stress_GPa": [-2.68, -1.29, 0.0, 1.2, 2.31], "volume_change_per_unit_strain": 1.15, "lowest_form": {"mean_distance_from_V_to_its_4_nearest_Ga_Å": [2.639, 2.646, 2.654, 2.661, 2.669]}, "saddle": {"plane": ["(0 0 1)", "(0 0 1)", null, "(0 1 0)", "(0 1 0)"], "mean_distance_from_V_to_its_3_nearest_As_Å": [2.465, 2.474, 2.481, 2.487, 2.494]}, "barrier_eV": [1.517, 1.48, 1.435, 1.375, 1.307]}, "uniaxial_stress_along_[1 1 0]_unless_another_is_named": {"strain_%": [-1.0, 0.0, 1.0], "stress_GPa": [-1.26, 0.0, 1.19], "volume_change_per_unit_strain": 0.56, "lowest_form": {"mean_distance_from_V_to_its_4_nearest_Ga_Å": [2.65, 2.654, 2.658]}, "saddle": {"direction": ["[1 1 0]", null, "[1 -1 0]"], "mean_distance_from_V_to_its_3_nearest_As_Å": [2.481, 2.481, 2.488]}, "barrier_eV": [1.438, 1.435, 1.392]}}, "run_times": ["r²SCAN relaxation and search for lower states of the perfect supercell, in the DFT code (256 atoms): 281 s on 32 vCPUs (AMD EPYC).", "r²SCAN relaxation and search for lower states, in the DFT code (257 atoms): 949 s on 32 vCPUs (AMD EPYC 9755).", "r²SCAN relaxations and searches for lower states under strain of the perfect supercell, in the DFT code, 5 runs (256 atoms): 476 to 864 s each on 32 vCPUs (AMD EPYC).", "r²SCAN relaxations and searches for lower states under strain, in the DFT code (257 atoms): 6,965 s on 32 vCPUs (AMD EPYC 9755).", "r²SCAN saddle search and search for lower states, in the DFT code (257 atoms): 7,321 s on 32 vCPUs (Intel Xeon 6975P-C).", "r²SCAN saddle searches and searches for lower states under strain, in the DFT code (257 atoms): 9,011 s on 32 vCPUs (Intel Xeon 6975P-C).", "HSE06 relaxation and search for lower states of the perfect supercell, in the DFT code (256 atoms): 90 s on one H200.", "HSE06 relaxation and search for lower states, in the DFT code (257 atoms): 105 s on one H100.", "HSE06 saddle search and search for lower states, in the DFT code (257 atoms): 230 s on one H100.", "PBEsol relaxation and search for lower states of the perfect supercell, in the DFT code (256 atoms): 171 s on 32 vCPUs (AMD EPYC).", "PBEsol relaxation and search for lower states, in the DFT code (257 atoms): 666 s on 32 vCPUs (AMD EPYC 9755).", "PBEsol saddle search and search for lower states, in the DFT code (257 atoms): 5,026 s on 32 vCPUs (AMD EPYC 9755)."]}